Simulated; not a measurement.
{"formula": "BiICl4", "space_group": "C2/c", "property": "refractive index and optical absorption", "method": {"name": "r²SCAN with spin–orbit coupling, by independent particles, with the shift that would give HSE06's gap without the coupling, and without excitons, local fields or phonons", "program": "dft", "known_error": "In our tests it missed 15 measured gaps of compounds of Tl, Pb or Bi by 0.4 eV on average, mostly too low, and eight refractive indices were 4% too high."}, "notes": ["Each transition is smeared by 0.1 eV, which limits how well an onset is placed.", "Local fields would lower the index and the absorption most for light polarised perpendicular to its layers. In our tests on four layered semiconductors, that index less the one within the layers was 0.2 to 0.6 too high, so a large birefringence may be half the real one, and a small one many times too small or of the wrong sign.", "The remaining notes are on the crystal's structure and ground state.", "The gap of a halide in r²SCAN+rVV10 is typically 25 to 35% too narrow, by our tests.", "With spin–orbit coupling a gap in r²SCAN+rVV10 is usually too narrow, so it needn't be nearer the real one than the gap without."], "caution": "The crystal's structure or ground state is in some doubt; see the notes after the results.", "structure": {"cell": {"a": 5.983, "b": 19.847, "c": 6.654, "beta": 92.77}, "sites": [["Bi", "4e", 0, 0.0621, 0.25], ["I", "4e", 0, 0.6653, 0.25], ["Cl", "8f", 0.2544, 0.0319, 0.5969], ["Cl", "8f", 0.1699, 0.1616, -0.0109]], "relaxed_in": "r²SCAN+rVV10", "starting_structure": "a calculated one from the Alexandria database"}, "values": {"refractive_index_at_long_wavelengths": 2.16, "electronic_permittivity": 4.65, "refractive_index_at_589_nm": 2.32, "refractive_index_at_589_nm_by_polarisation": {"at 38° from c": 2.15, "along b": 2.16, "at 41° from a": 2.61}, "birefringence_at_long_wavelengths": 0.4, "birefringence_at_589_nm": 0.46, "abbe_number": null, "onset_of_direct_absorption_at_1_per_μm_eV": 2.59, "onset_above_band_gap_eV": 0.07, "onset_of_direct_absorption_at_10_per_μm_eV": 3.5, "direct_absorption_at_589_nm_per_μm": 0, "efficiency_of_an_ideal_solar_cell_0.5_μm_thick_by_direct_absorption_percent": 10.3}, "ground_state": {"method": "r²SCAN+rVV10", "program": "dft", "energy_above_hull_meV_per_atom": 56, "magnetic_order": "none"}, "notes_on_the_results": {"notes": ["Every transition is moved up by 0.63 eV, which without the coupling would make the least direct gap 3.27 eV, as in HSE06. The coupling narrows r²SCAN's least direct gap by 0.68 eV, to 1.97 eV, which the shift makes 2.59 eV. It narrows r²SCAN's band gap by 0.63 eV, and the same change turns the 3.16 eV in HSE06 into 2.52 eV.", "Some polarisation reaches 1 per μm at 2.59 eV, and at 2.87 eV all of them do, a spread of 0.28 eV. The first polarisation lies at 6° from a and the last nearly perpendicular to the ab plane, 90° apart.", "Up to 10 eV, the mean ε₂, smoothed by 0.1 eV, has a peak of 8.5 at 4.9 eV.", "The mean index rises by 0.2306 from 656 to 486 nm, for an Abbe number of 5.7, which doesn't count, since the crystal absorbs at or near those wavelengths.", "Sunlight (AM1.5G) offers 5.9 mA/cm² above the band gap of 2.52 eV, of which a film 500 nm thick on a mirror, with no reflection at its front, absorbs 5.0 by direct transitions. With only the radiative loss of a perfect absorber with that gap, a film's efficiency would be 10.3%.", "Without the coupling, by the same functional and shift, absorption would reach 1 per μm at 3.34 eV, which is 0.18 eV above its band gap of 3.16 eV; the spread between polarisations would be 0.15 eV; the index at 589 nm would be 2.22; the Abbe number would be 13.2; a film's efficiency would be 2.0%.", "HSE06's own gap with the coupling is 2.42 eV, where this spectrum takes 2.52.", "The remaining notes are on the crystal's structure and ground state.", "The crystal's relaxation moved far from the starting structure."]}, "run_times": {"this_property": ["r²SCAN single point, 2 runs (12 atoms): 20 s (36 k-points) and 46 s (108 k-points) on 4 vCPUs (Intel Xeon).", "r²SCAN single point with band energies (12 atoms, 36 k-points, bands at 82 k-points): 20 s on 16 vCPUs (Intel Xeon).", "r²SCAN single point with band energies, 2 runs (12 atoms, 36 k-points): 34 s (bands at 24 k-points) and 42 s (bands at 35 k-points) on 4 vCPUs (Intel Xeon).", "HSE06 single point with band energies (12 atoms, 36 k-points, bands at 8 k-points): 30 s on 16 vCPUs (Intel Xeon).", "r²SCAN+SOC single point with band energies (12 atoms, 36 k-points, with a search for the band edges over many further k-points): 49 s on 16 vCPUs (Intel Xeon).", "r²SCAN+SOC single point with independent-particle optics (12 atoms, 80 k-points, 640-point k-mesh for the optics, 258 bands): 5.8 min on 16 vCPUs (AMD EPYC).", "r²SCAN single point with independent-particle optics (12 atoms, 80 k-points, 640-point k-mesh for the optics, 129 bands): 2.0 min on 16 vCPUs (Intel Xeon).", "r²SCAN single point with independent-particle optics (12 atoms, 48 k-points, 12-point k-mesh for the optics, 129 bands, k·p interpolation between the k-points): 52 s on 4 vCPUs (AMD EPYC).", "Together these used 2.7 vCPU-hours."]}}